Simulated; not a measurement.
{"formula": "Pt8Cu3B2", "space_group": "C2/m", "property": "plasma frequency and Fermi velocity", "method": {"name": "r²SCAN", "program": "The DFT code and BoltzTraP2 26.3.1", "known_error": "In our tests on 28 metals, its plasma frequencies missed the measured ones by 13% in the median and were mostly too high, most of all in the magnets Fe and FeSn, at 1.7 and 2.6 times the measured."}, "notes": ["BoltzTraP2 interpolated the bands from 2563 irreducible k-points. The sums over the Fermi surface are at 300 K, without spin–orbit coupling. The plasma frequency is Drude's, unscreened. All electrons are taken to have one mean free path λ, which isn't calculated. Correlations that make electrons heavier are left out."], "values": {"plasma_frequency_eV": 4.83, "rms_fermi_velocity_1e5_m_per_s": 5.58, "resistivity_times_mean_free_path_1e-16_ohm_m2": 12.5, "lowest_plasma_frequency_eV": 4.09, "highest_plasma_frequency_eV": 5.27, "resistivity_times_mean_free_path_along_best_axis_1e-16_ohm_m2": 10.5, "resistivity_times_mean_free_path_along_worst_axis_1e-16_ohm_m2": 16.3}, "structure": {"cell": {"a": 12.104, "b": 7.956, "c": 3.874, "beta": 100.68}, "sites": [["Pt", "4i", 0.1596, 0, 0.5901], ["Pt", "4i", 0.3825, 0, 0.4446], ["Pt", "8j", 0.1447, 0.2484, 0.081], ["Cu", "2a", 0, 0, 0], ["Cu", "4h", 0, 0.2233, 0.5], ["B", "4i", 0.3119, 0, 0.9162]], "relaxed_in": "r²SCAN", "starting_structure": "a calculated one from the Alexandria database"}, "ground_state": {"method": "r²SCAN", "program": "dft", "energy_above_hull_meV_per_atom": 85, "magnetic_order": "none"}, "notes_on_the_results": {"notes": ["The plasma frequency is 5.27 eV at 29° from [10−1], 5.04 along b and 4.09 at 26° from [101], with a root mean square of 4.83. On their own k-mesh, these sums have 0.40 states per eV and atom at the Fermi level.", "The resistivity times λ is 10.5 × 10⁻¹⁶ Ω m² at 28° from [10−1], 11.9 along b and 16.3 at 27° from [101], with a harmonic mean of 12.5."]}, "run_times": {"this_property": ["r²SCAN single point with band energies, 10 runs (13 atoms, 250 k-points): from 20 s (bands at 124 k-points) to 45 s (bands at 855 k-points) on 16 vCPUs (Intel Xeon), summing to 5.6 min.", "BoltzTraP2, band interpolation and Boltzmann transport, 4 runs (13 atoms, 7 bands): from 6 s (124 irreducible k-points) to 47 s (2,563 irreducible k-points) on 4 vCPUs (AMD EPYC), summing to 72 s.", "Together these used 95 vCPU-minutes."]}}